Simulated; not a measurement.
{"formula": "PrZnPO", "space_group": "R-3m", "property": "lattice thermal conductivity", "of": {"temperature_K": 300}, "method": {"name": "the phonons' Boltzmann equation with three-phonon, four-phonon and isotope scattering, and wave-like tunnelling between branches, on forces from r²SCAN", "program": "Our DFT code, phono3py 4.13 and FourPhonon 1.3, with our own scripts for the force constants", "known_error": "In our test of r²SCAN near 300 K on 44 crystals that are bonded in three dimensions, it lay typically 13% above single crystals' measured values and 50% above polycrystals', and one in ten was off by a factor of 2."}, "notes": ["The crystal is taken as perfectly ordered, and any mixing of its elements on one kind of site, as in a solid solution, would usually lower the conductivity, and greatly if their masses differ widely.", "The conductivity is a mean over directions, for the perfect lattice as it is at 0 K, whether or not that survives to this temperature.", "The force constants were fitted to the forces in 108 randomly displaced supercells, with Born charges found by perturbation theory in our DFT code with r²SCAN.", "The strongest bonds set the cubic forces' share, which says little of a loosely held atom.", "The carriers' medians are weighted by the heat that each mode carries, and that of the free path needn't be the product of the other two. These medians follow whichever modes still carry the heat, so more scattering can raise them.", "Branches are counted from the lowest at each wavevector.", "The phonons' mesh has 1,521 wavevectors, and a listed mode's share of the heat is that of all its equivalent wavevectors together. The modes nearest Γ also stand for the longer waves that the mesh misses, so their shares, and those of the lowest frequencies, depend on the mesh.", "Tunnelling between branches is in the conductivity, and is left out of the shares of the heat and of the medians.", "The grains' walls are taken to scatter every phonon. The values by axis within one grain include tunnelling.", "The 4f levels of Pr, which scatter phonons and hold heat in a real crystal, are left out.", "Wavevectors q are in the reciprocal axes of the conventional cell.", "Our tests of these vibrations against measurement had no crystal with a partly filled 4f shell in the core.", "The remaining notes are on the crystal's structure and ground state.", "Pr is calculated as trivalent, with its 4f electrons held in the core, so their moment and levels are left out. Its PAW file is pslibrary's, regenerated with an added f projector that was set by agreement with VASP.", "Pr's filled 4f level can really lie above the anions' bands, and narrow the gap greatly.", "The gap in r²SCAN is typically 20 to 30% too narrow, by our tests."], "caution": "The crystal's structure or ground state is in some doubt; see the notes after the results.", "structure": {"cell": {"a": 4.004, "c": 31.35}, "sites": [["Pr", "6c", 0, 0, 0.1182], ["Zn", "6c", 0, 0, 0.304], ["P", "6c", 0, 0, 0.3847], ["O", "6c", 0, 0, 0.195]], "relaxed_in": "r²SCAN", "starting_structure": "a calculated one from the Materials Project"}, "values": {"conductivity_W_per_m_K": 9.8, "conductivity_by_axis_W_per_m_K": {"a": 12, "b": 12, "c": 6.3}, "isotopically_pure_conductivity_W_per_m_K": 10, "conductivity_in_100_nm_grains_W_per_m_K": 5.2, "conductivity_by_axis_within_one_100_nm_grain_W_per_m_K": {"a": 6.4, "b": 6.4, "c": 2.7}, "frequency_below_which_heat_is_carried_in_100_nm_grains_cm-1": {"50%": 80, "90%": 142}, "percent_of_heat_by_the_lowest_three_branches_in_100_nm_grains": 62, "lattice_thermal_diffusivity_mm2_per_s": 4.8, "isochoric_heat_capacity_MJ_per_m3_K": 2.02, "heat_carriers": {"median_free_path_nm": 82, "median_speed_km_per_s": 2.8, "median_lifetime_ps": 26, "percent_of_heat_capacity_that_carries_half_the_heat": 0.82}, "frequency_below_which_heat_is_carried_cm-1": {"50%": 55, "90%": 117}, "percent_of_heat_by_frequency_cm-1": {"0 to 20": 5, "20 to 40": 21, "40 to 60": 27, "60 to 80": 15, "80 to 100": 15, "100 to 120": 7, "120 to 140": 4, "140 to 160": 2, "over 160": 4}, "percent_of_heat_by_branch": {"1": 28, "2": 24, "3": 25, "4": 4, "5": 5, "6": 2, "7 to 24": 13}, "modes_that_carry_the_most_heat": [{"branch": 3, "at": "q = (0, 1/13, 1/3)", "equivalent_wavevectors": 6, "frequency_cm-1": 44, "speed_km_per_s": 5.3, "lifetime_ps": 79, "percent_of_heat": 4.8}, {"branch": 3, "at": "q = (1/13, 0, 0)", "equivalent_wavevectors": 6, "frequency_cm-1": 41, "speed_km_per_s": 5.5, "lifetime_ps": 61, "percent_of_heat": 4.7}, {"branch": 1, "at": "q = (1/13, 0, 1/3)", "equivalent_wavevectors": 6, "frequency_cm-1": 24, "speed_km_per_s": 2.8, "lifetime_ps": 180, "percent_of_heat": 3.0}, {"branch": 2, "at": "q = (1/13, 0, 0)", "equivalent_wavevectors": 6, "frequency_cm-1": 22, "speed_km_per_s": 2.9, "lifetime_ps": 120, "percent_of_heat": 2.5}, {"branch": 3, "at": "q = (0, 0, 1/3)", "equivalent_wavevectors": 2, "frequency_cm-1": 20, "speed_km_per_s": 5.5, "lifetime_ps": 220, "percent_of_heat": 2.2}, {"branch": 2, "at": "q = (1/13, 0, 1/3)", "equivalent_wavevectors": 6, "frequency_cm-1": 25, "speed_km_per_s": 3.1, "lifetime_ps": 100, "percent_of_heat": 2.1}, {"branch": 3, "at": "q = (1/13, 0, 1/3)", "equivalent_wavevectors": 6, "frequency_cm-1": 44, "speed_km_per_s": 5.3, "lifetime_ps": 35, "percent_of_heat": 2.1}, {"branch": 1, "at": "q = (1/13, 0, 0)", "equivalent_wavevectors": 6, "frequency_cm-1": 22, "speed_km_per_s": 3.0, "lifetime_ps": 91, "percent_of_heat": 2.0}], "heat_capacity_weighted_anharmonic_linewidth_percent_of_frequency": 1.8, "cubic_forces_at_classical_thermal_displacements_percent_of_harmonic": 18, "four_phonon_percent_of_heat_carrying_phonons_scattering": 7, "tunnelling_percent_of_conductivity": 1}, "ground_state": {"method": "r²SCAN", "program": "our DFT code", "energy_above_hull_meV_per_atom": 0, "magnetic_order_without_4f_moments": "none"}, "notes_on_the_results": {"notes": ["The conductivity would be 8% higher without four-phonon scattering, and 2% lower in the relaxation-time approximation.", "Our own correction for the longest sound waves, which phono3py's mesh samples poorly, gives 11% of the conductivity.", "By the fitted force constants, the lowest optical mode at Γ is 75 cm⁻¹, moving the atoms mostly perpendicular to c, with 51% of its kinetic energy on Zn, 28% on Pr and 21% on P; and the lowest mode of the waves that double the cell, at q = (0, 0, 3/2), is 35 cm⁻¹, moving the atoms mostly perpendicular to c, with 72% of its kinetic energy on Pr and 13% on Zn. Under 40 cm⁻¹ the fit can be off by tens of cm⁻¹, and can hide a weak instability. A mode can be low because its atoms are heavy, so these shares needn't show which atom is held most loosely.", "A separate calculation of its harmonic spectrum, by frozen waves, found no imaginary mode at its own wavevectors.", "The remaining notes are on the crystal's structure and ground state.", "Learned potentials relaxed some other structures of this formula and put them higher, and DFT didn't calculate them, so one may still be lower."]}, "run_times": {"this_property": ["Drawing of randomly displaced supercells: 1 s on 4 vCPUs (Intel Xeon).", "Our DFT code, r²SCAN single point, 80 runs: from 14 s (24 atoms, 18 k-points) to 30 s (32 atoms, 12 k-points) on 4 vCPUs (AMD EPYC), summing to 30 min.", "Our DFT code, r²SCAN single point, 32 runs: from 7 s (40 atoms, 12 k-points) to 23 s (40 atoms, 36 k-points) on 16 vCPUs (AMD EPYC), summing to 6.2 min.", "Our DFT code, r²SCAN DFPT permittivity and Born charges with their ground state (8 atoms, 169 k-points, 784-point k-mesh for the field's response in a reduced basis, 1,568-point k-mesh for the sum of the electric susceptibility): 3.8 min on 16 vCPUs (AMD EPYC).", "phono3py and FourPhonon, phonon Boltzmann transport with three-phonon scattering and randomly sampled four-phonon processes, after a fit of force constants to given forces (8 atoms, 1,521 three-phonon q-points): 3.6 min on 16 vCPUs (AMD EPYC).", "Together these used 5.6 vCPU-hours."]}}